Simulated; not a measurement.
{"step": "Ru(hfac)2(CO)2* → Ru(hfac)2(CO)* + CO*", "covered_by": "Zn*, 25 in the cell, or 15.7 a nm²", "abbreviations": {"hfac": "hexafluoroacetylacetonate, C5HO2F6"}, "face": "Ru(0001)", "about": "Part of a network of reactions for the thermal atomic layer deposition of Ru on itself. The slab was cut from the crystal at rev-vdW-DF2's lattice (a = 2.711, c = 4.276 Å), and is 6.4 Å thick, with its lowest 50% of atoms held. In rev-vdW-DF2's tests of this slab with Cl, CO and an adatom, a finer k-mesh than the energies' moved an energy of adsorption by up to 0.01 eV (0.5%), a wider cell (where the site was the same) by 0.01 eV (0.6%), and more held layers by 0.07 eV (3.3%), where the percentages are of those energies' mean size.", "method": "Plane-wave PAW DFT in our DFT code. rev-vdW-DF2 made the structures and vibrations, from starts that learned potentials proposed, and r²SCAN+rVV10, optB88-vdW and RPBE are single points on those structures. optB88-vdW is close kin to rev-vdW-DF2, so their agreement shows little. RPBE has no dispersion, so it binds large fragments too weakly, to the slab and to each other. A star marks what is adsorbed. Energies are electronic, with no zero-point energy unless they say so. PET-MAD ran with D3 dispersion. The slab is Ru100, with its lowest 50 atoms held, in a cell of 1.59 nm² by 30 Å, with a dipole correction. Its k-mesh is 2×2 shifted for structures and 3×3 shifted for energies, which are extrapolated from a Gaussian smearing of 0.2 eV. Each energy had a search for lower electronic states. rev-vdW-DF2's also tested for a magnet, and the other methods have spin only where it found one. In a bond or a structure the slab's atoms are marked (s) and the layer's (l), and z is from the slab's highest atom under the layer alone. Atoms count as bonded within 1.22 times the sum of their covalent radii plus 0.1 Å, and hollows of different stacking aren't told apart. Wavenumbers are with the slab held still, so by the reduced mass the stretch of a bond to one of its atoms is too low, by up to about half where that atom is much the lighter. The layer is held still too, so the stretch of a heavy atom's bond to one of its light atoms can be several times too low. The layer serves as the surface. Its atoms stay near their places in the lowest arrangement found in which all touch the slab, and none of the slab's moves by over about 1.8 Å. Each energy is taken against that layer alone. Whatever the equation names is added to the whole layer. Whether such a layer would form, or last at a process's temperature, isn't tested here. Each reactant and product is at its lowest found, in a cell of its own with the whole layer. But Ru(hfac)2(CO)2* was sought by landing the free molecule, so a lower form may lie behind a barrier. A path may pass through such a form, and the values still count from the given one.", "the_layer_alone_in_rev-vdW-DF2": {"copies_by_their_bonds": {"Zn to 3 Ru": 25}, "contacts_of_bonding_length_between_copies": {"Zn–Zn": 75}}, "search": "The learned potential PET-MAD began 18 scans and 40 guesses with the bonds half made, and refined the lowest. DFT tried 2 of its lowest paths, and a lower one may exist. Moves between sites are taken to be faster than the step.", "known_errors": ["Against 15 barriers of small molecules on Ru, Rh, Ir and NiAl, derived from measurements (three are those of functionals that match molecular beams, one of them RPBE), the mean absolute error was 0.41 eV (46% of the mean size) in rev-vdW-DF2, 0.50 (55%) in r²SCAN+rVV10, 0.35 (39%) in optB88-vdW and 0.16 (18%) in RPBE. On average rev-vdW-DF2 put the 7 from the gas 0.56 eV (77%) too low, the 5 splittings on the surface 0.29 eV (31%) too low and the 3 recombinations 0.28 eV (22%) too high. In rev-vdW-DF2, 29 differences between them of over 0.2 eV (0.87 on average) were 58% off, and 86% had the right sign. So rev-vdW-DF2 missed our pass mark (0.2 eV and 25%, with differences under 50% off and 85% right in sign). RPBE met it. Trends between faces are barely tested. No measured case had a halogen, a precursor or a large ligand, or was on Mo or a silicide.", "In all 26 whole reactions that were checked against tabulated enthalpies (of metal halides, carbonyls and RuO₄), all four methods put the way from the gaseous precursor to the film too far uphill, by a mean 1.6 to 1.9 eV a molecule (47% to 57% of the mean size). Their spread doesn't show this error, and how it's shared among the steps is unknown.", "That check is of clean faces. Among spectators only two values were checked, water's binding among O on Ru and CO's barrier to burning among O on Rh (with 0.44 of a layer, against the measured 0.5), and the mean absolute error was 0.18 eV (20% of the mean size) in rev-vdW-DF2, 0.33 (37%) in r²SCAN+rVV10, 0.18 (21%) in optB88-vdW and 0.27 (30%) in RPBE. These are too few for a pass.", "A lower arrangement may exist. A fragment that is no step's reactant has seldom had such a start.", "Of 161 random states and tops on covered faces, a search twice as long from another seed found one lower by over 0.1 eV for 29 (18%), by 1.12 eV at most, and only a higher one for 25. It found one for 1 of the 2 that had none.", "In 14 random cases with no spin in the narrower cells, VASP's r²SCAN+rVV10 gave the saddles' heights over their two ends within 0.008 eV of this program's on average (1.0% of their mean size), and 0.04 eV at worst."], "outcome": "The top is a saddle that was converged on DFT's forces, with a negative curvature along its mode. DFT relaxations from its two sides gave the structures before and after it. Those could stop at 0.05 eV/Å, so either may be a shelf and no true minimum.", "top_above_the_reactants_eV": {"covered": {"rev-vdW-DF2": 1.77, "r²SCAN+rVV10": 1.64, "optB88-vdW": 1.61, "RPBE": 2.85, "range": "1.24 eV, 63% of their mean size (0.16 eV without RPBE)"}, "clean": {"rev-vdW-DF2": 0.33, "r²SCAN+rVV10": 0.48, "optB88-vdW": 0.38, "RPBE": -0.48}}, "top_above_the_free_molecule_eV": {"covered": {"rev-vdW-DF2": 1.32, "r²SCAN+rVV10": 1.0, "optB88-vdW": 0.95, "RPBE": 3.11, "range": "2.16 eV, 135% of their mean size (0.37 eV without RPBE)", "signs": "agree"}, "clean": {"rev-vdW-DF2": -3.02, "r²SCAN+rVV10": -3.97, "optB88-vdW": -3.1, "RPBE": 0.56}}, "rise_of_the_top_from_the_clean_face_eV": {"rev-vdW-DF2": 4.34, "r²SCAN+rVV10": 4.97, "optB88-vdW": 4.05, "RPBE": 2.55, "range": "2.42 eV, 61% of their mean size (0.92 eV without RPBE)", "signs": "agree"}, "rates": {"about": "By transition-state theory, at kT/h over the highest in free energy of the top and the two sides, with no tunnelling, diffusion or count of equivalent paths. Where two fragments meet, a constant is per site, and is to be multiplied by both coverages. The adsorbate's atoms vibrate harmonically on a rigid slab, with imaginary modes and those under 50 cm⁻¹ raised to that, which understates the entropy of what is loosely bound. They leave out the layer's own vibrations and the entropy of its arrangements. The products apart have no energy here, so no rise to them is counted.", "°C": [200, 300, 400], "forward": {"rev-vdW-DF2_zero_point_change_to_the_top_eV": -0.08, "rev-vdW-DF2_prefactor_over_the_top_at_300_°C_per_s": "4.1e+12", "log10_rate_constant_per_s": {"rev-vdW-DF2": [-5.5, -2.2, 0.0], "r²SCAN+rVV10": [-4.0, -1.1, 1.0], "optB88-vdW": [-3.8, -0.9, 1.2], "RPBE": [-17.0, -11.7, -8.1], "range": [13.2, 10.8, 9.3], "range_without_RPBE": [1.7, 1.3, 1.2]}}, "from_the_gas": {"about": "Of an ideal gas that is trapped at every collision, and then either leaves or takes this step, on 15 sites a nm².", "collisions_per_site_and_s_at_10_Pa": [3400.0, 3100.0, 2800.0], "log10_chance_per_collision": {"rev-vdW-DF2": [-19.8, -17.3, -15.4], "r²SCAN+rVV10": [-16.4, -14.4, -13.0], "optB88-vdW": [-15.9, -14.0, -12.7], "RPBE": [-38.9, -33.0, -28.8], "range": [23.0, 19.0, 16.1], "range_without_RPBE": [3.9, 3.3, 2.7]}}}, "in_rev-vdW-DF2": {"apart": {"Ru(hfac)2(CO)2*": "no bond to the slab"}, "along_the_path": {"before": {"eV_against_the_top_on_the_structures_mesh": -1.71, "parting_Ru1–C4_Å": 1.87, "bonded": "no bond to the slab"}, "top": {"eV_against_the_top_on_the_structures_mesh": 0.0, "parting_Ru1–C4_Å": 2.62, "bonded": "C to 1 Zn"}, "after": {"eV_against_the_top_on_the_structures_mesh": -1.36, "parting_Ru1–C4_Å": 3.85, "bonded": "Ru to 3 Zn; C to 1 Zn"}}, "at_the_top": {"bonds_to_the_slab_Å": {"C4–Zn(l)": [2.08]}, "own_bonds_Å": {"Ru1–C2": 1.85, "C2–O3": 1.16, "C4–O5": 1.16, "Ru1–O6": 2.1, "O6–C7": 1.27, "C7–C8": 1.4, "C8–C10": 1.4, "Ru1–O11": 2.05, "C10–O11": 1.27, "C10–C12": 1.54, "C12–F13": 1.35, "C12–F14": 1.35, "C12–F15": 1.35, "C7–C16": 1.54, "C16–F17": 1.35, "C16–F18": 1.36, "C16–F19": 1.35, "Ru1–O20": 2.05, "O20–C21": 1.27, "C21–C22": 1.4, "C22–C24": 1.4, "Ru1–O25": 2.05, "C24–O25": 1.27, "C24–C26": 1.54, "C26–F27": 1.35, "C26–F28": 1.36, "C26–F29": 1.35, "C21–C30": 1.54, "C30–F31": 1.35, "C30–F32": 1.35, "C30–F33": 1.35}, "bader_charge_e": -0.69, "bader_charges_e": {"Ru1": 1.2, "C2": 0.94, "O3": -1.1, "C4": 0.8, "O5": -1.1, "O6": -1.11, "C7": 0.8, "C8": -0.03, "C10": 0.8, "O11": -1.06, "C12": 1.76, "F13": -0.61, "F14": -0.64, "F15": -0.64, "C16": 1.75, "F17": -0.65, "F18": -0.61, "F19": -0.64, "O20": -1.02, "C21": 0.79, "C22": -0.01, "C24": 0.79, "O25": -1.06, "C26": 1.76, "F27": -0.64, "F28": -0.64, "F29": -0.62, "C30": 1.78, "F31": -0.61, "F32": -0.62, "F33": -0.62}, "work_function_eV": {"the_layer_alone": 4.74, "with_it": 5.09}, "wavenumbers_cm-1": "150i 9 17 19 21 24 27 30 32 36 36 37 41 54 62 80 92 96 103 107 117 130 147 154 169 196 202 212 224 231 245 249 257 259 278 285 296 310 329 331 348 349 393 405 480 486 491 494 501 503 507 509 513 548 566 572 580 581 597 665 672 682 693 715 719 731 739 793 796 799 816 928 930 1056 1068 1069 1071 1087 1101 1117 1125 1129 1132 1138 1148 1202 1212 1272 1277 1445 1455 1518 1530 1547 1554 1849 1975 3138 3156", "structure_Å": "Ru1 0.00 0.00 5.63; C2 1.33 1.14 6.23; O3 2.20 1.75 6.68; C4 0.09 2.20 4.21; O5 -0.01 3.14 4.88; O6 -1.27 -1.63 5.27; C7 -2.49 -1.64 5.64; C8 -3.31 -0.54 5.91; H9 -4.36 -0.72 6.12; C10 -2.84 0.77 5.99; O11 -1.65 1.20 5.89; C12 -3.85 1.89 6.31; F13 -3.85 2.15 7.63; F14 -3.53 3.04 5.66; F15 -5.11 1.55 5.95; C16 -3.06 -3.04 5.91; F17 -2.46 -3.98 5.15; F18 -2.85 -3.36 7.21; F19 -4.39 -3.11 5.68; O20 -0.42 -0.52 7.56; C21 0.25 -1.41 8.17; C22 1.33 -2.17 7.70; H23 1.78 -2.87 8.39; C24 1.85 -2.11 6.40; O25 1.50 -1.38 5.42; C26 3.02 -3.05 6.07; F27 4.00 -2.38 5.42; F28 2.59 -4.05 5.25; F29 3.56 -3.62 7.16; C30 -0.23 -1.61 9.62; F31 0.08 -0.51 10.35; F32 0.35 -2.67 10.21; F33 -1.56 -1.78 9.66; Zn(l) 0.22 1.42 2.28"}}, "notes": ["Ru(hfac)2(CO)2* is bound differently on the clean face (O to 1 Ru (×3); C to 1 Ru (×5)), so the two faces' values are of unlike states.", "Ru(hfac)2(CO)2* is taken as it lands from the gas, with no full bond from its Ru to the slab. A form with one may be much lower, and may be the one in which it lands on another face.", "Where a top lies below the reactants or the products, the barrier is only the rise to the higher of those.", "In RPBE the reactant lies above the free molecule at this structure, so barriers and rates from that state mean little there."], "run_times": ["a search for a fragment's layers with the learned potential PET-MAD (129 atoms): 1,921 s on 16 vCPUs (Intel Xeon).", "anneals by molecular dynamics, and relaxations with a learned potential, and not DFT (125 atoms): 133 s on one shared H100.", "relaxations with a learned potential, and not DFT (125 atoms): 1 s on one shared H100.", "rev-vdW-DF2 relaxation of a slab in our DFT code, 2 runs (125 atoms): 103 to 199 s each on 16 vCPUs (AMD EPYC, Intel Xeon).", "rev-vdW-DF2 single point on a slab in our DFT code, with a search for lower electronic states, 2 runs (125 atoms): 157 to 946 s each on 16 vCPUs (AMD EPYC, Intel Xeon).", "a search for a fragment's poses with the learned potential PET-MAD (158 atoms): 1,440 s on 16 vCPUs (Intel Xeon).", "a search for a step's saddles with the learned potential PET-MAD (158 atoms): 3,363 s on 16 vCPUs (Intel Xeon).", "rev-vdW-DF2 search for a saddle and its ends in our DFT code, with the learned potential PET-MAD choosing the steps (158 atoms): 6,693 s on 16 vCPUs (Intel Xeon).", "a run of our DFT code that needed more memory, 2 runs (125 to 158 atoms): 373 to 422 s each on 16 vCPUs (Intel Xeon).", "rev-vdW-DF2 single point on a slab in our DFT code, with a search for lower electronic states, 2 runs (125 to 158 atoms): 466 to 682 s each on 32 vCPUs (AMD EPYC).", "r²SCAN+rVV10 single point on a slab in our DFT code, with a search for lower electronic states, 2 runs (125 to 158 atoms): 500 to 1,042 s each on 16 vCPUs (AMD EPYC, Intel Xeon).", "optB88-vdW single point on a slab in our DFT code, with a search for lower electronic states, 2 runs (125 to 158 atoms): 170 to 634 s each on 16 vCPUs (Intel Xeon).", "RPBE single point on a slab in our DFT code, with a search for lower electronic states, 2 runs (125 to 158 atoms): 166 to 630 s each on 16 vCPUs (Intel Xeon).", "rev-vdW-DF2 force constants of an adsorbate by finite differences in our DFT code, 6 runs (158 atoms): 1,846 to 4,268 s each on 16 vCPUs (AMD EPYC, Intel Xeon)."]}